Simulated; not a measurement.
{"title": "Next cycle's ligand exchange, on α-cristobalite SiO₂(101) with 4.9 single silanols per nm²: first GaMe₃ binds at O–H and loses Me as CH₄; then H₂O replaces the grafted group's Me with OH, releasing CH₄ (twice); and in this step LaCp₃ binds at the grafted group's O–H and loses Cp as CpH", "sort": "next cycle's ligand exchange", "process": "Steps of this sort occur in a precursor's half-cycle of atomic layer deposition. These molecules and this surface are one of many combinations that were calculated for comparison, and need not be a working process.", "equation": "Ga–O–H* + LaCp₃ → Ga–O–La(C₅H₅)₂* + CpH", "notation": "A star marks what is bound to the surface. The atoms before a grafted atom count the surface's hydrogens that its ligands have taken, and it may be bonded to more. Me is methyl and Cp is cyclopentadienyl.", "surface": "α-cristobalite SiO₂(101) with 4.9 single silanols per nm², carrying the product of O–H* + GaMe₃ → O–GaMe₂* + CH₄, and then of O–GaMe₂* + H₂O → O–GaMe(OH)* + CH₄, and then of O–GaMe(OH)* + H₂O → O–Ga(OH)₂* + CH₄. As first prepared, its Ga atom was bonded to one O and one OH of the face's own", "molecules": ["GaMe₃, trimethylgallium (TMGa)", "H₂O, water", "LaCp₃, tris(cyclopentadienyl)lanthanum", "CpH, cyclopentadiene"], "series": [{"series": "on α-cristobalite SiO₂(101) with 4.9 single silanols per nm², at a grafted M–OH: LaCp₃ binds at O–H and loses Cp as CpH", "what_changes": "the hydroxide or amide that is grafted beneath", "here": "Ga(OH)₂"}], "method": {"slab": "The slab was cut from the bulk crystal, with two sheets of tetrahedra. Its lowest layers are held at the bulk's places, and their cut bonds are capped with H. Its top was annealed with the learned potential PET-MAD-S 1.6, and r²SCAN+rVV10 then chose among several forms. The cell has r²SCAN+rVV10's own lattice constants. For this record DFT relaxed all but the 40 held atoms of the slab's 116 (GaSi₃₂H₁₇O₆₆), in a periodic cell of 12.86 by 12.86 Å at 99° (1.63 nm²) that is 27.5 Å high. Any DFT that went into making the slab beforehand, as for its lattice constants, was done in our DFT code, another plane-wave PAW code.", "dft": "Plane-wave PAW DFT in VASP 6.6.1, with a cutoff of 500 eV, the Γ point alone, Gaussian smearing of 0.01 eV and a dipole correction. Each gas is one molecule in a box, at the same cutoff. The PAW datasets are VASP's C_GW_new, Ga_d, H_GW, La_GW, O_GW_new and Si, whose projectors are applied in real space on slabs. Structures were converged on r²SCAN+rVV10's own forces, to 0.03 eV/Å unless a doubt says otherwise, by our optimiser, in which a learned potential only chooses the next point. Each energy is then a single point from a fresh start, with its total moment held at a whole number. Where a closed shell on a slab had orbitals that polarise easily, or a narrow gap, a start with opposed moments was tried too, and a triplet if that won, if the gap was narrow or, in r²SCAN+rVV10, if one atom had filled and empty levels close together. A molecule with a small gap was tried at other total moments. Other methods began from r²SCAN+rVV10's moments, and on a slab kept an open shell's total. The lowest state is given, and that search can miss a lower one. The values in HSE06-D3(BJ), rev-vdW-DF2 and RPBE are such single points on r²SCAN+rVV10's structures, and not those methods' own minima or saddles. RPBE has no dispersion term, so can put a state that dispersion binds, as it does a large adsorbed molecule, far too high. Short launches in RPBE start each run, seed its spins, and print the charges of r²SCAN+rVV10's orbitals, which they then hold still. Their energies and forces, of which VASP can warn, aren't used.", "search": "Paths were searched with the potential PET-MAD (PET-MAD-S 1.6, learned from r²SCAN without spin), with D3(BJ) added. From 6 choices of reacting atoms it relaxed 210 poses with the bonds half made, tried to climb from 32 of them to saddles, and drove the bonds from 20 other starts, and found 44 paths, repeats included. The choices were of these sorts: at an OH bonded to one Ga, with that group's own hydrogen; at an OH bonded to one Ga, with the proton of a neighbour, an OH bonded to one Ga. A second learned potential made 183 further searches for saddles and relaxed 200 poses of the adsorbed gas. 5 of the lowest paths were then tried in DFT. The record gives one that runs downhill from the gas if there is one, and otherwise the lowest, preferring those without side reactions. Each saddle has a negative curvature in DFT, and was followed down on both sides. A lower path, or another reaction altogether, may exist. Any barrier between the gas and the path's start wasn't searched for in DFT.", "zero_point_terms": "They are harmonic, from the vibrations of 16 atoms at and around the reacting bonds, with all the others held. Each is for r²SCAN+rVV10's own states, and needn't suit a method whose value is between others. None is given for a value whose free molecule isn't wholly among those atoms. DFT's are from central differences of 0.03 Å, which soften the turning of an X–H, so that a free H₂'s or HF's reads up to about 200i cm⁻¹. "}, "known_errors": ["This sort of step missed our check against measurements. Against 4 measured apparent activation energies, of silanes with silica's OH and of water with Al–CH₃, with zero-point terms added, r²SCAN+rVV10 was off by 0.27 eV on average (31% of their mean size), and too low in 2. On the same structures the error was 0.26 eV (30%) in HSE06-D3(BJ), 0.28 eV (33%) in rev-vdW-DF2, 0.48 eV (56%) in RPBE. Of 5 differences over 0.3 eV between those cases, r²SCAN+rVV10 had the right sign in 3, and was off by 0.45 eV (55%) on average. One reference was measured in supercritical CO₂, and one is our slope through two measured rates. No barrier of a metal precursor, or on a nitride, was checked. As a rough test of energies, one molecule's ligand exchanges in r²SCAN+rVV10 released this share of a whole cycle's measured heat, which includes the film's condensation: 72% for Al₂O₃. These checks, and any counts of repeated searches, are from calculations in our DFT code, another code. On our DFT code's structures for 81 cases, VASP's barriers and energies differed from that code's by a mean 0.016 eV in r²SCAN+rVV10 (1.4% of their mean size), by 0.009 eV or less in HSE06-D3(BJ) and RPBE (under 1%), and by 0.031 eV in rev-vdW-DF2 (3%). In the 38 quickest of 64 cases that were repeated whole, r²SCAN+rVV10's values differed by a median 0.013 eV (1%). But three of those searches ended with another path or site, and had values up to fourfold, or 1.5 eV, apart.", "In 97 random steps of this kind, searched with one potential, a second search with twice the tries found a path more than 0.1 eV lower, or one with no barrier, in 16, where barriers averaged 0.9 eV. Three slower ones hadn't ended, and neither search can find a mechanism that wasn't among its routes.", "In our DFT code, a finer k-mesh moved barriers and reaction energies by under 0.01 eV on average (under 1%), and by 0.17 eV at most.", "Energies are electronic ones, extrapolated to no smearing, with no zero-point, thermal or entropy terms and no spin–orbit coupling. They hold for this slab and coverage, and the slab's size wasn't varied for this case."], "doubts": ["Some of these results are doubtful; see the notes after them."], "reacting_bonds": {"site_and_mechanism": "at an OH bonded to one Ga, with the proton of a neighbour, an OH bonded to one Ga", "bonds_to_form": ["H116–C128", "La117–O111"], "bonds_to_break": ["O114–H116"], "pairs_that_the_search_drew_together": ["H113–O114"], "bonds_free_to_break_or_stay": ["La117–C128", "La117–C129", "La117–C130", "La117–C131", "La117–C132", "O111–H113"]}, "outcome": "One saddle was found on the path. The path's largest rise is from the path's end to the products apart.", "values": [{"quantity": "barrier", "definition": "The energy of the saddle less that of the adsorbed complex. The path itself starts 0.14 eV above the latter, and no barrier between those two was calculated.", "eV": {"r²SCAN+rVV10": 0.51, "HSE06-D3(BJ)": 0.6, "rev-vdW-DF2": 0.43, "RPBE": 0.67}, "agreement": "The slab's 3 methods with dispersion span 0.17 eV, or 33% of r²SCAN+rVV10's value.", "zero_point_term_to_add_eV": {"r²SCAN+rVV10": -0.15}}, {"quantity": "saddle's energy from the gas"}, {"quantity": "reverse barrier", "definition": "The energy of the saddle less that of the path's end.", "eV": {"r²SCAN+rVV10": 0.66, "HSE06-D3(BJ)": 0.75, "rev-vdW-DF2": 0.62, "RPBE": 0.73}, "agreement": "The slab's 3 methods with dispersion span 0.13 eV, or 20% of r²SCAN+rVV10's value.", "zero_point_term_to_add_eV": {"r²SCAN+rVV10": -0.12}}, {"quantity": "largest rise", "definition": "Each method's own largest rise from one state to a later one, between the reactants and the products, among the states that it calculated. In r²SCAN+rVV10 it's from the path's end to the products apart.", "eV": {"r²SCAN+rVV10": 0.9, "HSE06-D3(BJ)": 0.84, "rev-vdW-DF2": 0.8, "RPBE": 0.67}, "agreement": "The slab's 3 methods with dispersion span 0.10 eV, or 11% of r²SCAN+rVV10's value.", "zero_point_term_to_add_eV": {"r²SCAN+rVV10": -0.04}}, {"quantity": "adsorption energy"}, {"quantity": "reaction energy"}, {"quantity": "reaction energy to the lowest product found"}, {"quantity": "reaction energy before anything leaves"}, {"quantity": "desorption energy of what leaves", "definition": "The energy of the products apart less that of the path's end. It includes the surface's relaxation afterwards, and no barrier to it was searched for.", "eV": {"r²SCAN+rVV10": 0.9, "HSE06-D3(BJ)": 0.84, "rev-vdW-DF2": 0.8, "RPBE": -0.27}, "agreement": "The slab's 3 methods with dispersion agree on the sign, and span 0.10 eV, or 11% of r²SCAN+rVV10's value. RPBE, without dispersion, has the opposite sign to r²SCAN+rVV10.", "zero_point_term_to_add_eV": {"r²SCAN+rVV10": -0.04}}], "rate_constants": {"about": "log₁₀ of rates in s⁻¹ over one saddle at one site, by harmonic transition-state theory. Each takes its method's energies, and r²SCAN+rVV10's quantum vibrations of the atoms that the zero-point terms cover, with those under 50 cm⁻¹ raised to that. The spread is that of the methods with dispersion. It isn't the whole error, since tunnelling, other paths, anharmonic motion and the other atoms' entropy are left out. None is given where a barrier is too low for the theory, or from a molecule that the method binds by under 3kT. They haven't been checked against measurements, and aren't rates of growth or etching.", "tables": [{"of": "From the adsorbed complex over the saddle. The molecule can desorb instead, so this doesn't rank gases by how readily they react. The products lie above this saddle, so the whole step can be far slower.", "rates": [{"celsius": 100, "log10_per_second": {"r²SCAN+rVV10": 7.6, "HSE06-D3(BJ)": 6.3, "rev-vdW-DF2": 8.6, "RPBE": null}, "spread_in_decades": 2.3}, {"celsius": 200, "log10_per_second": {"r²SCAN+rVV10": 8.6, "HSE06-D3(BJ)": 7.6, "rev-vdW-DF2": 9.5, "RPBE": null}, "spread_in_decades": 1.9}, {"celsius": 300, "log10_per_second": {"r²SCAN+rVV10": 9.3, "HSE06-D3(BJ)": 8.5, "rev-vdW-DF2": 10.0, "RPBE": null}, "spread_in_decades": 1.5}, {"celsius": 400, "log10_per_second": {"r²SCAN+rVV10": 9.8, "HSE06-D3(BJ)": 9.1, "rev-vdW-DF2": 10.4, "RPBE": null}, "spread_in_decades": 1.3}]}, {"of": "Backwards from the path's end over the saddle. The molecule can desorb instead, so this doesn't rank gases by how readily they react.", "rates": [{"celsius": 100, "log10_per_second": {"r²SCAN+rVV10": 4.7, "HSE06-D3(BJ)": 3.6, "rev-vdW-DF2": 5.2, "RPBE": null}, "spread_in_decades": 1.6}, {"celsius": 200, "log10_per_second": {"r²SCAN+rVV10": 6.2, "HSE06-D3(BJ)": 5.4, "rev-vdW-DF2": 6.7, "RPBE": null}, "spread_in_decades": 1.3}, {"celsius": 300, "log10_per_second": {"r²SCAN+rVV10": 7.3, "HSE06-D3(BJ)": 6.5, "rev-vdW-DF2": 7.6, "RPBE": null}, "spread_in_decades": 1.1}, {"celsius": 400, "log10_per_second": {"r²SCAN+rVV10": 8.0, "HSE06-D3(BJ)": 7.4, "rev-vdW-DF2": 8.3, "RPBE": null}, "spread_in_decades": 0.9}]}]}, "notes": ["In the search for the lowest product the protons around the graft could move. So its bridging O usually keeps an H, with a neighbouring group having lost one instead, and the graft can gain a further bond to the surface. The equation shows neither.", "HSE06-D3(BJ)'s exact exchange is on VASP's coarser grid (PRECFOCK = Fast). "], "states": {"about": "All of these are r²SCAN+rVV10's, unless a key names another method. An atom's number is its place in the cell, and a bonded neighbour is any atom within about 1.3 times the sum of the covalent radii, which at a saddle can be a mere contact. Energies count from the surface before the step, with any arriving gas far away. An imaginary wavenumber is from DFT's curvature along a direction that the optimiser's model gave, so its size is roughly a lower limit. Stiff vibrations are the harmonic ones above 1300 cm⁻¹, of the atoms around the reacting bonds alone. A slab's gap and edges are those of the whole thin slab at its k-points, surface states and underside included, so they aren't the material's own. Where a molecule has no bound empty level, its LUMO is a state of its box. The dipole is the whole cell's, and is positive where its positive end is on top. Bader's charges are from VASP's smooth valence density, in basins that critic2 found, and in tests lay up to 0.23 e from those of our DFT code (about 6% of Si's, and 10% of H's). Bader's charges are left out where their basins were doubtful, and on a slab with covalent bonds between like atoms, where their signs can mislead. Hirshfeld's are on another scale, and are usually several times smaller. ", "in_order": [{"state": "the surface before the step", "is": "a minimum", "lengths_Å": {"O114–H116": 0.97, "H113–O114": 3.76, "O111–H113": 0.96}, "stiff_vibrations_per_cm": [3756, 3809], "bonded_neighbours_Å": {"O111": "H113 0.96, Ga110 1.80", "H113": "O111 0.96", "O114": "H116 0.97, H115 0.99, Ga110 2.02", "H116": "O114 0.97"}, "bader_charges_e": {"O111": -1.31, "H113": 0.68, "O114": -1.31, "H116": 0.71}, "hirshfeld_charges_e": {"O111": -0.32, "H113": 0.15, "O114": -0.18, "H116": 0.2}, "gap_eV": {"r²SCAN+rVV10": 6.08, "HSE06-D3(BJ)": 7.14}, "band_edges_from_the_vacuum_eV": {"r²SCAN+rVV10": {"highest_filled": -7.75, "lowest_empty": -1.67}, "HSE06-D3(BJ)": {"highest_filled": -8.66, "lowest_empty": -1.51}}, "dipole_e_Å": 0.17}, {"state": "the arriving gas", "is": "a molecule of LaC₁₅H₁₅", "lengths_Å": {"La117–C128": 2.82, "La117–C129": 2.82, "La117–C130": 2.84, "La117–C131": 2.83, "La117–C132": 2.82}, "bonded_neighbours_Å": {"La117": "15 C at 2.81 to 2.85", "C128": "H133 1.08, C132 1.41, C129 1.42, La117 2.82", "C129": "H134 1.08, C130 1.41, C128 1.42, La117 2.82", "C130": "H135 1.08, C129 1.41, C131 1.41, La117 2.84", "C131": "H136 1.08, C130 1.41, C132 1.42, La117 2.83", "C132": "H137 1.08, C128 1.41, C131 1.42, La117 2.82"}, "homo_lumo_gap_eV": {"r²SCAN+rVV10": 3.19, "HSE06-D3(BJ)": 3.77}}, {"state": "the adsorbed complex", "is": "a minimum off the path, the lowest that was found with the gas whole, which may lie at another site", "energy_eV": -1.52, "lengths_Å": {"La117–C128": 2.88, "La117–C129": 2.89, "La117–C130": 2.89, "La117–C131": 2.88, "La117–C132": 2.88, "La117–O111": 2.6, "La117–H113": 3.08}, "bonded_neighbours_Å": {"O111": "H113 0.96, Ga110 1.83, La117 2.60", "H113": "O111 0.96", "La117": "O111 2.60, 15 C at 2.82 to 2.89", "C128": "H133 1.08, C132 1.41, C129 1.42, La117 2.88", "C129": "H134 1.08, C130 1.41, C128 1.42, La117 2.89", "C130": "H135 1.08, C129 1.41, C131 1.42, La117 2.89", "C131": "H136 1.08, C130 1.42, C132 1.42, La117 2.88", "C132": "H137 1.08, C128 1.41, C131 1.42, La117 2.88"}, "gap_eV": {"r²SCAN+rVV10": 3.05, "HSE06-D3(BJ)": 3.64}, "dipole_e_Å": -0.13}, {"state": "the path's start", "is": "a minimum", "energy_eV": -1.38, "lengths_Å": {"H116–C128": 2.34, "La117–O111": 2.6, "O114–H116": 0.97, "H113–O114": 3.1, "La117–C128": 3.0, "La117–C129": 2.95, "La117–C130": 2.85, "La117–C131": 2.85, "La117–C132": 2.93, "O111–H113": 0.96}}, {"state": "the saddle", "is": "a saddle", "energy_eV": -1.01, "lengths_Å": {"H116–C128": 1.38, "La117–O111": 2.54, "O114–H116": 1.27, "H113–O114": 3.22, "La117–C128": 3.18, "La117–C129": 3.1, "La117–C130": 2.94, "La117–C131": 2.95, "La117–C132": 3.1, "O111–H113": 0.96}, "angles_deg": {"O114–H116–C128": 173, "La117–C128–H116": 73, "C128–La117–O111": 95, "C129–La117–O111": 114, "C130–La117–O111": 139, "C131–La117–O111": 131, "C132–La117–O111": 105, "H113–O111–La117": 111}, "imaginary_wavenumber_per_cm": 1038, "bonded_neighbours_Å": {"O111": "H113 0.96, Ga110 1.85, La117 2.54", "H113": "O111 0.96", "O114": "H115 0.98, Ga110 1.87", "H116": "C128 1.38", "La117": "O111 2.54, 15 C at 2.79 to 3.18", "C128": "H133 1.09, H116 1.38, C129 1.45, C132 1.45, La117 3.18", "C129": "H134 1.08, C130 1.38, C128 1.45, La117 3.10", "C130": "H135 1.08, C129 1.38, C131 1.44, La117 2.94", "C131": "H136 1.08, C132 1.38, C130 1.44, La117 2.95", "C132": "H137 1.08, C131 1.38, C128 1.45, La117 3.10"}, "gap_eV": {"r²SCAN+rVV10": 3.32, "HSE06-D3(BJ)": 4.1}, "dipole_e_Å": 0.28}, {"state": "the path's end", "is": "a minimum", "energy_eV": -1.68, "lengths_Å": {"H116–C128": 1.1, "La117–O111": 2.6, "O114–H116": 2.73, "H113–O114": 3.16, "La117–C128": 3.68, "La117–C129": 3.0, "La117–C130": 3.35, "La117–C131": 4.13, "La117–C132": 4.3, "O111–H113": 0.96}, "bonded_neighbours_Å": {"O111": "H113 0.96, Ga110 1.89, La117 2.60", "H113": "O111 0.96", "O114": "H115 0.96, Ga110 1.86, La117 2.55", "H116": "C128 1.10", "La117": "O114 2.55, O111 2.60, 11 C at 2.77 to 3.00", "C128": "H133 1.10, H116 1.10, C132 1.49, C129 1.50", "C129": "H134 1.09, C130 1.36, C128 1.50, La117 3.00", "C130": "H135 1.09, C129 1.36, C131 1.46", "C131": "H136 1.08, C132 1.35, C130 1.46", "C132": "H137 1.08, C131 1.35, C128 1.49"}, "gap_eV": {"r²SCAN+rVV10": 3.3, "HSE06-D3(BJ)": 4.1}, "dipole_e_Å": 0.49, "other_bonds_since_the_reactants": "O114–La117 formed"}, {"state": "the surface after the step", "is": "a minimum", "lengths_Å": {"La117–O111": 2.52, "H113–O114": 3.23, "O111–H113": 0.96}, "stiff_vibrations_per_cm": [3795], "bonded_neighbours_Å": {"O111": "H113 0.96, Ga110 1.91, La117 2.52", "H113": "O111 0.96", "O114": "H115 0.96, Ga110 1.87, La117 2.50", "La117": "O114 2.50, O111 2.52, 10 C at 2.78 to 2.83"}, "bader_charges_e": {"O111": -1.32, "H113": 0.66, "O114": -1.33, "La117": 1.98}, "gap_eV": {"r²SCAN+rVV10": 3.81, "HSE06-D3(BJ)": 4.5}, "band_edges_from_the_vacuum_eV": {"r²SCAN+rVV10": {"highest_filled": -5.76, "lowest_empty": -1.95}, "HSE06-D3(BJ)": {"highest_filled": -6.16, "lowest_empty": -1.66}}, "dipole_e_Å": 0.64, "other_bonds_since_the_reactants": "O114–La117 formed"}, {"state": "the leaving gas", "is": "a molecule of C₅H₆", "lengths_Å": {"H116–C128": 1.1}, "bonded_neighbours_Å": {"H116": "C128 1.10", "C128": "H116 1.10, H133 1.10, C129 1.49, C132 1.50", "C129": "H134 1.08, C130 1.35, C128 1.49", "C130": "H135 1.08, C129 1.35, C131 1.46", "C131": "H136 1.08, C132 1.35, C130 1.46", "C132": "H137 1.08, C131 1.35, C128 1.50"}, "hirshfeld_charges_e": {"H116": 0.06, "C128": -0.07, "C129": -0.05, "C130": -0.06, "C131": -0.06, "C132": -0.05}, "homo_lumo_gap_eV": {"r²SCAN+rVV10": 4.14, "HSE06-D3(BJ)": 4.99}}]}, "structures": {"about": "Positions in Å of the reacting groups and the atoms that hold them, with the vacuum along +z. The slab is periodic in its plane, so two bonded atoms may be printed a cell apart. The minima and saddles are r²SCAN+rVV10's.", "the path's start": "Ga110 3.07 11.14 14.85; O111 2.36 11.67 16.44; H113 2.97 11.73 17.18; O114 3.51 9.30 15.33; H115 4.14 8.77 14.74; H116 2.72 8.77 15.56; La117 0.11 10.76 17.39; C118 0.76 11.98 19.90; C119 2.01 11.49 19.46; C120 1.96 10.07 19.48; C121 0.69 9.69 19.95; C122 -0.06 10.86 20.19; H123 0.49 13.02 20.00; H124 2.87 12.10 19.23; H125 2.78 9.41 19.22; H126 0.35 8.68 20.10; H127 -1.08 10.90 20.56; C128 0.48 8.21 15.86; C129 0.26 7.82 17.20; C130 -1.06 8.17 17.54; C131 -1.67 8.77 16.41; C132 -0.72 8.80 15.37; H133 1.29 7.89 15.22; H134 0.98 7.32 17.84; H135 -1.53 8.00 18.50; H136 -2.67 9.16 16.36; H137 -0.87 9.18 14.37; C138 -2.43 12.05 17.13; C139 -1.63 12.99 17.82; C140 -0.63 13.46 16.94; C141 -0.83 12.82 15.69; C142 -1.94 11.96 15.80; H143 -3.29 11.53 17.53; H144 -1.76 13.29 18.85; H145 0.14 14.18 17.17; H146 -0.19 12.93 14.82; H147 -2.34 11.32 15.03", "the saddle": "Ga110 3.09 11.13 14.83; O111 2.39 12.07 16.27; H113 3.04 12.29 16.94; O114 3.22 9.40 15.53; H115 3.80 8.82 15.00; H116 2.09 8.84 15.73; La117 0.39 10.89 17.28; C118 0.93 12.15 19.76; C119 2.21 11.77 19.32; C120 2.29 10.36 19.35; C121 1.06 9.87 19.84; C122 0.21 10.98 20.07; H123 0.57 13.17 19.85; H124 3.01 12.45 19.06; H125 3.15 9.76 19.08; H126 0.81 8.84 20.01; H127 -0.80 10.93 20.46; C128 0.95 8.09 15.89; C129 0.63 7.80 17.27; C130 -0.68 8.16 17.51; C131 -1.25 8.64 16.28; C132 -0.28 8.60 15.30; H133 1.51 7.34 15.31; H134 1.32 7.37 17.99; H135 -1.20 8.08 18.46; H136 -2.27 8.98 16.15; H137 -0.42 8.87 14.26; C138 -2.28 11.84 17.14; C139 -1.56 12.88 17.76; C140 -0.68 13.43 16.81; C141 -0.87 12.73 15.59; C142 -1.87 11.76 15.79; H143 -3.05 11.23 17.61; H144 -1.67 13.20 18.79; H145 0.02 14.24 16.97; H146 -0.30 12.88 14.68; H147 -2.24 11.07 15.05", "the path's end": "Ga110 3.09 11.44 14.83; O111 2.46 12.91 15.84; H113 3.17 13.38 16.29; O114 2.86 10.23 16.22; H115 3.19 9.34 16.04; H116 0.79 8.81 15.13; La117 0.87 11.43 17.27; C118 1.55 12.84 19.56; C119 2.77 12.23 19.19; C120 2.65 10.84 19.41; C121 1.36 10.59 19.93; C122 0.68 11.83 20.02; H123 1.32 13.90 19.52; H124 3.65 12.74 18.81; H125 3.41 10.10 19.21; H126 0.97 9.63 20.22; H127 -0.33 11.97 20.40; C128 0.28 8.10 15.81; C129 0.38 8.48 17.26; C130 -0.88 8.62 17.76; C131 -1.85 8.37 16.70; C132 -1.19 8.07 15.56; H133 0.76 7.13 15.61; H134 1.30 8.49 17.83; H135 -1.13 8.84 18.79; H136 -2.92 8.45 16.81; H137 -1.63 7.88 14.59; C138 -1.95 11.83 17.31; C139 -1.42 13.07 17.72; C140 -0.72 13.63 16.63; C141 -0.84 12.75 15.53; C142 -1.60 11.63 15.95; H143 -2.56 11.16 17.91; H144 -1.53 13.51 18.70; H145 -0.19 14.58 16.62; H146 -0.36 12.87 14.57; H147 -1.87 10.78 15.33"}, "notes_on_the_results": {"doubts": ["The search met a form of the surface 0.37 eV below the one that it began from, and energies count from the lower. A state that doesn't share that form may be too high by about as much.", "This path's product lies 0.7 eV above the lowest that was found in r²SCAN+rVV10, so the rise to it is this path's alone, and the step's may be far lower."]}, "run_times": ["search for the lowest product with the learned potential PET-MAD and D3(BJ), 4 runs (121 to 147 atoms): 587 to 888 s each on 16 vCPUs (AMD EPYC, Intel Xeon).", "first guesses at the step's saddles with the learned potential PET-MAD and D3(BJ), 4 runs (121 to 147 atoms): 324 to 632 s each on 16 vCPUs (AMD EPYC, Intel Xeon).", "relaxations with a learned potential, and not DFT, 5 runs (116 to 147 atoms): 25 to 76 s each on one shared H100.", "checks of the proposed structures with the learned potential PET-MAD and D3(BJ), 5 runs (121 to 147 atoms): 53 to 633 s each on 8 vCPUs (AMD EPYC, Intel Xeon).", "r²SCAN+rVV10 relaxation in VASP, with the learned potential PET-MAD choosing the steps, 27 runs (112 to 147 atoms): 328 to 3,508 s each on 32 vCPUs (AMD EPYC, Intel Xeon).", "r²SCAN+rVV10 single point in VASP, after a rough start in RPBE, 30 runs (112 to 147 atoms): 240 to 1,979 s each on 32 vCPUs (AMD EPYC, Intel Xeon).", "r²SCAN+rVV10 relaxation of a molecule in VASP, with the learned potential PET-MAD choosing the steps, 5 runs (3 to 31 atoms): 92 to 3,383 s each on 8 vCPUs (AMD EPYC, Intel Xeon).", "r²SCAN+rVV10 single point of a molecule in VASP, after a rough start in RPBE, 5 runs (3 to 31 atoms): 86 to 717 s each on 8 vCPUs (AMD EPYC, Intel Xeon).", "search for the step's paths with the learned potential PET-MAD and D3(BJ) (147 atoms): 5,284 s on 16 vCPUs (AMD EPYC).", "searches for saddles and their ends with a learned potential, and not DFT, 3 runs (147 atoms): 50 to 104 s each on one shared H100.", "turning groups about their bonds, with no energies: 3 s on 4 vCPUs (Intel Xeon).", "r²SCAN+rVV10 search for saddles and their ends in VASP, with the learned potential PET-MAD choosing the steps (147 atoms): 14,306 s on 32 vCPUs (AMD EPYC).", "relaxations with the learned potential PET-MAD and D3(BJ) (136 atoms): 220 s on 16 vCPUs (Intel Xeon).", "rev-vdW-DF2 single point in VASP, after a rough start in RPBE, 6 runs (116 to 147 atoms): 270 to 2,512 s each on 16 vCPUs (AMD EPYC, Intel Xeon).", "RPBE single point in VASP, after a rough start in RPBE, 6 runs (116 to 147 atoms): 215 to 1,116 s each on 16 vCPUs (AMD EPYC, Intel Xeon).", "HSE06-D3(BJ) single point in VASP, after a rough start in RPBE, 6 runs (116 to 147 atoms): 563 to 1,346 s each on 32 vCPUs (AMD EPYC, Intel Xeon).", "rev-vdW-DF2 single point of a molecule in VASP, after a rough start in RPBE, 2 runs (11 to 31 atoms): 161 to 1,277 s each on 8 vCPUs (AMD EPYC, Intel Xeon).", "RPBE single point of a molecule in VASP, after a rough start in RPBE, 2 runs (11 to 31 atoms): 73 to 498 s each on 8 vCPUs (AMD EPYC, Intel Xeon).", "HSE06-D3(BJ) single point of a molecule in VASP, after a rough start in RPBE, 2 runs (11 to 31 atoms): 51 to 2,410 s each on 8 vCPUs (AMD EPYC, Intel Xeon).", "r²SCAN+rVV10 force constants by finite differences in VASP, 5 runs (116 to 147 atoms): 3,422 to 20,305 s each on 32 vCPUs (AMD EPYC, Intel Xeon).", "r²SCAN+rVV10 force constants by finite differences in VASP, 2 runs (11 to 31 atoms): 2,359 to 7,269 s each on 8 vCPUs (AMD EPYC)."]}